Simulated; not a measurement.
{"formula": "Sr2BiAlS5", "space_group": "Cmc2_1", "property": "relaxed structure and formation energy", "method": {"name": "r²SCAN", "program": "dft", "known_error": "On compounds other than oxides and halides in our tests, it missed measured formation enthalpies by 0.06 eV per atom and volumes by 1.6% on average. Its competing phases and elements may have used one too. Put on one zero, their energies agreed within 0.13 meV per atom in nine of ten, but about one magnetic run in fifty ended in another state."}, "notes": ["A learned potential took the relaxation's first steps, and DFT finished it. No distortion of lower symmetry was looked for, except any that an order of spins or orbitals brings, so the crystal may be unstable against one.", "The values with spin–orbit coupling rest on a further run, with no atom moved. All the others leave it out. In our tests on four compounds of Pb, formation energies lay 0.12 eV per atom below measured enthalpies on average without the coupling, and 0.03 below with it.", "The hull is built from a list of measured and predicted phases of these elements, in the same method. Most of those were relaxed by a learned potential and then loosely by DFT, which in a few left the potential's cell as it was.", "Without spin–orbit coupling, which lowers free atoms of Tl, Pb, Bi and Po, the cohesive energy is too high.", "A label such as Sr1 counts that element's sites, in the structure's order.", "Our list of phases has no other structure of this formula, so none was compared.", "Without spin–orbit coupling, the gap in r²SCAN of a compound of Pb, Bi or Po can be far wider than the real one, as it is in PbTe and Bi₂Te₃.", "With spin–orbit coupling a gap in r²SCAN is usually too narrow, so it needn't be nearer the real one than the gap without."], "values": {"formation_energy_eV_per_atom": -1.597, "energy_above_hull_meV_per_atom": 12, "cohesive_energy_eV_per_atom": 4.29, "band_gap_eV": 2.46, "gap_is_direct": false, "least_direct_gap_eV": 2.6, "density_g_per_cm3": 4.28, "volume_Å3_per_atom": 24.62, "magnetic_order": "none", "formation_energy_with_spin_orbit_eV_per_atom": -1.559, "band_gap_with_spin_orbit_eV": 1.91, "least_direct_gap_with_spin_orbit_eV": 2.05, "dimensions_of_bonding": 3, "is_polar": true, "nearest_neighbours_Å": {"Al–S": 2.21, "Bi–S": 2.6, "Sr–S": 3.01}, "neighbours": {"Sr1": "8 S at 3.03 to 3.29 Å", "Sr2": "8 S (6 at 3.01 to 3.11 and 2 at 3.49 to 3.60 Å)", "Bi": "6 S at 2.60 to 3.19 Å [BiS₆ octahedron, uneven bonds, angles 75 to 98°]", "Al": "4 S (1 at 2.21, 1 at 2.27 and 2 at 2.34 Å) [AlS₄ tetrahedron, angles 102 to 116°]", "S1": "2 Al at 2.34 Å (116° apart), 1 Bi at 3.19 Å and 2 Sr at 3.24 and 3.49 Å", "S2": "2 Bi at 2.75 Å (92° apart) and 3 Sr at 3.11 Å", "S3": "1 Al at 2.27 Å, 2 Bi at 2.91 Å and 3 Sr (2 at 3.29 and 1 at 3.60 Å)", "S4": "1 Bi at 2.60 Å and 4 Sr (2 at 3.02 and 2 at 3.03 Å)", "S5": "1 Al at 2.21 Å and 4 Sr (2 at 3.01 and 2 at 3.08 Å)"}, "shortest_distances_of_other_pairs_Å": {"Bi–Al": 3.68, "Sr–Al": 3.75, "Sr–Bi": 3.96, "Sr–Sr": 3.97, "Bi–Bi": 3.97, "Al–Al": 3.97}, "lowest_mixture_of_other_formulas": [{"formula": "Sr4Bi6S13", "space_group": "P2_1/m", "share_of_atoms": 0.426, "formation_energy_eV_per_atom": -1.153, "structure_is_by_analogy": true}, {"formula": "SrAl2S4", "space_group": "Fddd", "share_of_atoms": 0.389, "formation_energy_eV_per_atom": -1.702, "structure_is_from": "the Materials Project"}, {"formula": "SrS", "space_group": "Fm-3m", "share_of_atoms": 0.185, "formation_energy_eV_per_atom": -2.464, "structure_is_from": "the Materials Project"}], "energy_above_that_mixture_meV_per_atom": 12}, "structure": {"cell": {"a": 3.971, "b": 17.741, "c": 12.581}, "sites": [["Sr", "4a", 0, 0.1115, 0], ["Sr", "4a", 0, 0.1262, 0.3504], ["Bi", "4a", 0, 0.2032, 0.646], ["Al", "4a", 0, 0.4505, 0.263], ["S", "4a", 0, 0.0245, 0.6716], ["S", "4a", 0, 0.2867, 0.9951], ["S", "4a", 0, 0.3271, 0.31], ["S", "4a", 0, 0.3484, 0.6729], ["S", "4a", 0, 0.4919, 0.9184]], "relaxed_in": "r²SCAN", "before_relaxation": {"source": "a calculated one from the Alexandria database", "space_group": "Cmc2_1", "cell": {"a": 3.987, "b": 17.828, "c": 12.654}, "sites": [["Sr", "4a", 0, 0.1119, 0], ["Sr", "4a", 0, 0.1252, 0.3498], ["Bi", "4a", 0, 0.2038, 0.646], ["Al", "4a", 0, 0.4486, 0.2604], ["S", "4a", 0, 0.0281, 0.6673], ["S", "4a", 0, 0.2867, 0.9942], ["S", "4a", 0, 0.3255, 0.3088], ["S", "4a", 0, 0.3508, 0.6725], ["S", "4a", 0, 0.4931, 0.9153]]}}, "notes_on_the_results": {"notes": ["Through its 8 S, Sr1 shares faces with 3 Sr, edges with 3 Sr, 3 Bi and 2 Al, and corners with 4 Sr, 3 Bi and 2 Al. Through its 8 S, Sr2 shares faces with 3 Sr, edges with 3 Sr, 3 Bi and 2 Al, and corners with 4 Sr, 3 Bi and 1 Al. Through its 6 S, Bi shares edges with 6 Sr, 2 Bi and 2 Al, and corners with 6 Sr. Through its 4 S, Al shares edges with 4 Sr and 2 Bi, and corners with 3 Sr and 2 Al (Al–S–Al 116°).", "The formation energy is relative to fcc Sr (ferromagnetic in r²SCAN, unlike the real metal; the moments lower that metal by about 8 meV per Sr atom), rhombohedral Bi, fcc Al and orthorhombic S₈.", "No moments survive from a start with parallel spins.", "The band gap is indirect, from a point near k = (0.2, 1, 0) to a point near k = (0, 0.77, 0.21). The least direct gap lies at a point near k = (0, 0.73, 0). Here k is in the reciprocal axes of the conventional cell."]}, "run_times": {"relaxation_and_ground_state": ["The learned potential PET-MAD, first guess at the structure, which DFT may not use (18 atoms): 11 s on 4 vCPUs (Intel Xeon).", "r²SCAN single point, 2 runs (18 atoms): 23 s (20 k-points) and 44 s (24 k-points, spin-polarised) on 4 vCPUs (AMD EPYC).", "r²SCAN single point (18 atoms, 120 k-points): 13 s on 16 vCPUs (AMD EPYC).", "r²SCAN relaxation (18 atoms, 24 k-points, 6 steps): 46 s on 4 vCPUs (AMD EPYC).", "r²SCAN single point with band energies, 3 runs (18 atoms, 24 k-points): from 16 s (bands at 30 k-points) to 34 s (bands at 50 k-points) on 16 vCPUs (AMD EPYC), summing to 68 s.", "r²SCAN+SOC single point with band energies, 2 runs (18 atoms, 20 k-points): 32 s (with a search for the band edges over many further k-points) and 38 s (bands at 13 k-points) on 16 vCPUs (AMD EPYC).", "Together these used 49 vCPU-minutes."]}}